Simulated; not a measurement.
{"formula": "HAsTeO5", "space_group": "P2_1/c", "property": "spin–orbit splittings at the band edges", "method": {"name": "r²SCAN with spin–orbit coupling", "program": "dft", "known_error": "In our tests on 11 semiconductors with no atom heavier than tellurium, r²SCAN's split-off energies were typically 5% under the measured ones (in Carrier and Wei, arXiv:cond-mat/0403409), while its gaps are usually too narrow, and its spin splittings have had only one test against measurement (Sakano et al., arXiv:1205.3005)."}, "notes": ["The bands, and so the gap, were made self-consistent with spin–orbit coupling, with no atom moved.", "The crystal has an inversion, which with time reversal keeps every level twofold, so no band's spins are split.", "Coordinates of k are in the reciprocal axes of the conventional cell.", "The remaining notes are on the crystal's structure and ground state.", "The gap in r²SCAN+rVV10 is typically 20 to 30% too narrow, by our tests."], "values": {"r²SCAN_gap_without_the_coupling_eV": 3.76, "r²SCAN_gap_with_the_coupling_eV": 3.72, "valence_top_at": "near k = (0.35, 0.38, −0.58)", "conduction_bottom_at": "zone-boundary point k = (0.5, 0, 0)", "valence_spin_splitting_meV": 0, "valence_spin_splitting_coefficient_α_eV_Å": 0, "conduction_spin_splitting_meV": 0, "conduction_spin_splitting_coefficient_α_eV_Å": 0}, "structure": {"cell": {"a": 7.259, "b": 5.995, "c": 9.368, "beta": 102.77}, "sites": [["H", "4e", 0.0668, 0.1684, 0.1715], ["As", "4e", 0.1988, 0.132, 0.4137], ["Te", "4e", 0.3776, 0.6246, 0.5895], ["O", "4e", 0.0205, 0.1292, 0.26], ["O", "4e", 0.1747, 0.148, 0.0203], ["O", "4e", 0.1865, 0.6052, 0.0055], ["O", "4e", 0.4058, 0.1451, 0.3553], ["O", "4e", 0.4188, 0.616, 0.3942]], "relaxed_in": "r²SCAN+rVV10", "starting_structure": "a calculated one from the Materials Project"}, "ground_state": {"method": "r²SCAN+rVV10", "program": "dft", "energy_above_hull_meV_per_atom": 6, "magnetic_order": "none"}, "notes_on_the_results": {"notes": ["Without the coupling, neither edge is a threefold level that lies clear of the other bands, so no split-off energy is given.", "The remaining notes are on the crystal's structure and ground state.", "The crystal lies 6 meV per atom above another structure of this formula, one from the Materials Project in space group P2_1/c too, whose strongest bonds, judged by their lengths, form layers."]}, "run_times": {"this_property": ["r²SCAN single point (32 atoms, 24 k-points): 16 s on 4 vCPUs (AMD EPYC).", "r²SCAN single point (32 atoms, 96 k-points): 12 s on 16 vCPUs (AMD EPYC).", "r²SCAN single point with band energies, 3 runs (32 atoms, 24 k-points): from 12 s (bands at 20 k-points) to 22 s (bands at 86 k-points) on 16 vCPUs (AMD EPYC), summing to 47 s.", "r²SCAN+SOC single point with band energies (32 atoms, 24 k-points, with a search for the band edges over many further k-points): 37 s on 16 vCPUs (AMD EPYC).", "Together these used 27 vCPU-minutes."]}}